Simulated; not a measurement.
{"formula": "Mg9ZnIn2", "space_group": "P4/mmm", "property": "orbital make-up of the electronic states", "method": {"name": "r²SCAN, with Löwdin's projections of the states", "program": "our DFT code", "known_error": "In our tests on 61 crystals, our DFT code and VASP agreed within 0.05 eV on a centre and 1 point on a share nine times in ten, but another choice of orbitals often changes a share by 10 to 60% of itself, and typically moves a centre by 0.1 eV, or by 0.3 for an early metal's d and 0.7 for a metal's p."}, "notes": ["Our DFT code projects the states on free atoms' orbitals, made orthogonal by Löwdin's method, and our own script averages over energy, so counts and shares are approximate.", "A shell's centre is the mean energy of the middle 80% of its filled states, over all its element's atoms, and its marks are the means around their 10% and 90% points. Its count includes its share of the bonds, so a formally empty shell has one too.", "In our tests against measurement (in arXiv:1505.05245 and arXiv:2007.11150), r²SCAN put the d states of Zn and Cd 1.6 to 3.2 eV too high.", "Energies are from the Fermi level, and states are counted down to −17 eV. A shell may have gaps between its marks, so its centre is a mean and needn't be a level. Weight in a distant band can pull a mark far out, and the centre too.", "Densities of states are of both spins, and are converged to about 5%, except beside narrow peaks and in dips. Those at the Fermi level are averaged over about 0.1 eV, so beside a steep edge they take in its tail.", "These states are calculated without spin–orbit coupling, which would split In 5p."], "caution": "Some of these results are doubtful; see the notes after them.", "structure": {"cell": {"a": 4.411, "c": 13.186}, "sites": [["Mg", "1a", 0, 0, 0], ["Mg", "2e", 0, 0.5, 0.5], ["Mg", "2g", 0, 0, 0.3288], ["Mg", "4i", 0, 0.5, 0.1575], ["Zn", "1c", 0.5, 0.5, 0], ["In", "2h", 0.5, 0.5, 0.3292]], "relaxed_in": "r²SCAN", "starting_structure": "a calculated one from the Alexandria database"}, "values": {"filled_shells": {"Zn 3d": {"electrons_per_atom": 10.0, "centre_eV": -7.37, "lower_mark_eV": -7.4, "upper_mark_eV": -7.3}, "In 5s": {"electrons_per_atom": 1.7, "centre_eV": -5.61, "lower_mark_eV": -7.8, "upper_mark_eV": -2.0}, "In 5p": {"electrons_per_atom": 3.6, "centre_eV": -2.52, "lower_mark_eV": -5.3, "upper_mark_eV": -0.5}}, "states_at_the_fermi_level_per_eV_per_atom": 0.39, "mean_states_per_eV_per_atom_in_ranges_from_the_fermi_level": {"−1.5 to 0 eV": 0.37, "−0.3 to 0 eV": 0.39, "0 to 0.3 eV": 0.35, "0 to 1.5 eV": 0.37}, "shares_at_the_fermi_level_percent": {"In 5p": 27, "In 5s": 3, "the rest": 70}, "states_at_the_fermi_level_per_eV_per_atom_of_its_element": {"Zn 3d": 0.005, "In 5s": 0.065, "In 5p": 0.63}}, "ground_state": {"method": "r²SCAN", "program": "our DFT code", "energy_above_hull_meV_per_atom": 24, "magnetic_order": "none"}, "notes_on_the_results": {"notes": ["Within 1.5 eV of the Fermi level the density of states, per eV and atom and averaged over about 0.1 eV, is highest (0.42) at +1.05 eV. Within 1.5 eV of the Fermi level it is lowest (0.30) at the upper end of that range.", "The rest of the states lies in shells that aren't named, such as most elements' outer s, or in no orbital, as between the atoms. At the Fermi level it is so large that the named shells are a poor description. Most metals' empty p shells aren't projected on, so their neighbours' counts and shares take in part of that weight."]}, "run_times": {"this_property": ["Our DFT code, r²SCAN single point with density of states (12 atoms, 192 k-points, 1,125-point k-mesh for the density of states): 15 s on 16 vCPUs (AMD EPYC)."]}}